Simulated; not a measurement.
{"formula": "La2VAgN", "space_group": "P4/mmm", "property": "relaxed structure and formation energy", "method": {"name": "r²SCAN", "program": "dft", "known_error": "On magnetic metals in our tests, it missed measured formation enthalpies by 0.08 eV per atom and volumes by 2% on average. Its competing phases and elements may have used any of our builds. Put on one zero, their energies agreed within 0.13 meV per atom in nine of ten, but about one magnetic run in fifty ended in another state."}, "notes": ["A learned potential took the relaxation's first steps, and DFT finished it. No distortion of lower symmetry was looked for, except any that an order of spins or orbitals brings, so the crystal may be unstable against one.", "The hull is built from a list of measured and predicted phases of these elements, in the same method. Most of those were relaxed by a learned potential and then loosely by DFT, which in a few left the potential's cell as it was.", "In our tests the cohesive energies of 22 transition metals missed by 0.4 eV per atom on average, and a compound carries its elements' errors in proportion.", "The states at the Fermi level are averaged over about 0.1 eV.", "Our list of phases has no other structure of this formula, so none was compared.", "r²SCAN can give a metal moments that are too large, or that the real one lacks, and can choose the wrong order."], "values": {"formation_energy_eV_per_atom": -0.725, "energy_above_hull_meV_per_atom": 35, "cohesive_energy_eV_per_atom": 4.76, "band_gap_eV": 0.0, "states_at_fermi_level_per_eV_per_atom": 0.48, "unenhanced_sommerfeld_coefficient_mJ_per_K2_per_mol_of_atoms": 1.12, "density_g_per_cm3": 6.77, "volume_Å3_per_atom": 22.11, "magnetic_order": "ferromagnetic", "kind_of_order_is_decided_in_this_method": true, "net_moment_μB_per_formula_unit": 2.36, "dimensions_of_bonding": 3, "is_polar": false, "nearest_neighbours_Å": {"V–N": 1.94, "La–N": 2.67, "La–Ag": 3.3}, "neighbours": {"La": "2 N at 2.67 Å (180° apart), 4 V at 3.30 Å, 4 Ag at 3.30 Å and 6 La (4 at 3.77 and 2 at 3.88 Å)", "V": "2 N at 1.94 Å (180° apart), 8 La at 3.30 Å and 4 Ag at 3.77 Å", "Ag": "8 La at 3.30 Å and 4 V at 3.77 Å", "N": "2 V at 1.94 Å (180° apart) and 4 La at 2.67 Å [NV₂La₄ octahedron]"}, "shortest_distances_of_other_pairs_Å": {"V–V": 3.88, "Ag–Ag": 3.88}, "lowest_mixture_of_other_formulas": [{"formula": "La3AgN", "space_group": "Pnma", "share_of_atoms": 0.5, "formation_energy_eV_per_atom": -0.757, "structure_is_by_analogy": true}, {"formula": "V2N", "space_group": "P-31m", "share_of_atoms": 0.3, "formation_energy_eV_per_atom": -1.094, "structure_is_from": "the Materials Project"}, {"formula": "LaAg", "space_group": "Pnma", "share_of_atoms": 0.2, "formation_energy_eV_per_atom": -0.268, "structure_is_by_analogy": true}], "energy_above_that_mixture_meV_per_atom": 35}, "structure": {"cell": {"a": 5.336, "c": 3.883}, "sites": [["La", "2e", 0, 0.5, 0.5], ["V", "1a", 0, 0, 0], ["Ag", "1c", 0.5, 0.5, 0], ["N", "1b", 0, 0, 0.5]], "relaxed_in": "r²SCAN", "before_relaxation": {"source": "a calculated one from the Alexandria database", "space_group": "P4/mmm", "cell": {"a": 5.333, "c": 3.896}, "sites": [["La", "2e", 0, 0.5, 0.5], ["V", "1a", 0, 0, 0], ["Ag", "1c", 0.5, 0.5, 0], ["N", "1b", 0, 0, 0.5]]}}, "notes_on_the_results": {"notes": ["The formation energy is relative to double hcp La, bcc V, fcc Ag and N₂ molecules."]}, "run_times": {"relaxation_and_ground_state": ["The learned potential PET-OMat, first guess at the structure, which DFT may not use (5 atoms): 8 s on 4 vCPUs (Intel Xeon).", "r²SCAN single point, 10 runs: from 9 s (5 atoms, 384 k-points, light settings) to 38 s (10 atoms, 192 k-points, spin-polarised, light settings) on 4 vCPUs, summing to 4.1 min.", "r²SCAN single point, 2 runs (spin-polarised): 17 s (10 atoms, 400 k-points) and 25 s (20 atoms, 96 k-points, light settings) on 16 vCPUs (Intel Xeon).", "r²SCAN relaxation (5 atoms, 350 k-points, spin-polarised, 5 steps): 17 s on 4 vCPUs (AMD EPYC).", "r²SCAN single point with band energies (5 atoms, 800 k-points, bands at 198 k-points, spin-polarised): 23 s on 16 vCPUs (Intel Xeon).", "Together these used 35 vCPU-minutes."]}}